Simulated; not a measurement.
{"formula": "Cu2Al2TeSe3", "space_group": "C2", "property": "point defect", "of": {"defect": "N on Te's site"}, "method": {"name": "r²SCAN supercell at one k-point, searched from several starting structures in PBEsol, corrected for its size, and set against HSE06's band edges", "program": "VASP 6.6.1, with our DFT code for the band edges and the permittivity, and pydefect 0.10.1 for the correction", "known_error": "Twenty-four acceptors' levels were 0.26 eV from measured ones on average, and mostly too deep; formation energies were 0.5 eV off for Schottky and Frenkel pairs, nearly all in halides, and a like calculation of neutral oxygen vacancies was 0.8 eV off."}, "notes": ["Charges from +1 to −1 were calculated, in a supercell of 48 atoms whose images lie 10.7 Å apart. There, at one mean-value k-point, away from Γ, VASP relaxed eight defect structures with PBEsol, and then, with r²SCAN, the best at each charge that the defect held. A relaxation stops, often at its first step in the second functional, once it is predicted to gain under 4 meV more in the first or 8 meV in the second, and that gain is counted. One that runs out of steps may have up to 50 meV left. The size correction (after Kumagai and Oba) uses a static permittivity of 9.1 to 9.6 by axis.", "N₂ is taken as no richer than at 1000 K and 1 bar, and all else is at 0 K.", "Only the nearest neighbours are listed, so longer bonds may be left out.", "The remaining notes are on the crystal's structure and ground state.", "r²SCAN puts Cu's and Ag's filled d levels too high, so such a compound's gap is typically 0.6 to 1.1 eV too narrow, and can close."], "values": {"host_band_gap_eV": 2.09, "stable_charges": [0, -1], "transition_levels": [{"charges": "0/-1", "above_valence_band_eV": 0.08, "below_conduction_band_eV": 2.01, "kind": "shallow acceptor"}], "formation_energy_with_fermi_level_at_valence_band_top_eV": {"0": 3.08, "-1": 3.16}, "formation_energy_with_fermi_level_in_mid_gap_eV": 2.12, "growth_for_these_energies": {"favours_the_defect": "most", "chemical_potentials_from_elements_at_0_K_eV": {"N": -1.79, "Te": -0.04}, "in_equilibrium_with": ["the phases into which the crystal would decompose, in its place", "solid CuAlTe₂ from the Materials Project", "solid AlN from the Materials Project", "solid CuTe from our own calculations"]}}, "structure": {"cell": {"a": 12.59, "b": 5.707, "c": 5.71, "beta": 116.33}, "sites": [["Cu", "4c", 0.1308, 0, 0.8678], ["Al", "4c", 0.1294, 0.5241, 0.3908], ["Te", "2a", 0, 0.2559, 0], ["Se", "2b", 0, 0.7636, 0.5], ["Se", "4c", 0.25, 0.2647, 0.746]], "relaxed_in": "r²SCAN", "starting_structure": "a calculated one from the Open Quantum Materials Database"}, "ground_state": {"method": "r²SCAN", "program": "our DFT code", "energy_above_hull_meV_per_atom": 16, "magnetic_order": "none"}, "notes_on_the_results": {"notes": ["Aligned by the mean electrostatic potential, HSE06's valence-band top lies 0.64 eV below r²SCAN's, and its conduction-band bottom 0.06 eV above r²SCAN's, whose gap is 1.39 eV with the supercell's settings. These values leave out spin–orbit coupling, which narrows the ground state's gap by 0.04 eV. Unless it is said below, a deep level stays put while those edges move, so its depth changes by that edge's shift.", "The level (0/−1) is shallow: no deeper state of its hole was found by a search that began in PBEsol, and a hydrogen-like model with a calculated band mass of 0.53 free-electron masses binds it by roughly 0.083 eV.", "At a charge of −1, it has 2 Al at 1.84 Å and 2 Cu at 1.99 Å, where Te had 2 Cu at 2.55 Å and 2 Al at 2.60 Å, and lies 0.4 Å off the site, and 2 Cu atoms have moved 0.8 Å towards the defect's site.", "These energies put the crystal 16 meV per atom above its competing phases of other formulas, which is within the functional's error, so it is taken as level with them, which narrows the chemical potentials' range or fixes them."]}, "run_times": {"this_property": ["Our DFT code, r²SCAN single point (8 atoms, 48 k-points): 7 s on 4 vCPUs (Intel Xeon 6975P-C).", "Our DFT code, HSE06 single point with band energies (8 atoms, 75 k-points, bands at 2 k-points): 97 s on 16 vCPUs (AMD EPYC).", "Our DFT code, r²SCAN single point with band energies (8 atoms, 5×5×5 k-mesh, bands at 4 k-points): 20 s on 4 vCPUs (AMD EPYC).", "Our DFT code, r²SCAN DFPT Γ-point phonons, permittivity and Born charges with their ground state (8 atoms, 128 k-points, further k-points of its own for the field's response): 79 s on 16 vCPUs (AMD EPYC).", "pydefect, finite-size charge corrections, 7 runs: 2 to 3 s each on 4 vCPUs (AMD EPYC), summing to 15 s.", "Its runs, timed or not, include those on the perfect crystal, and any on an element, but not those behind its hull of competing phases."]}}